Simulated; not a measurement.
{"molecule": "TiF2(NH2)", "what": "The cross section and rate for the ionisation of amidodifluorotitanium by electrons, with its polarisability, in the gas", "formula": "H2F2NTi", "ligands": {"NH2": "amido"}, "about": "Each species is calculated as one molecule in vacuum, in its lowest form found. Molecules are chosen to fill series, and some have never been made.", "series": ["The ions of MF2(NH2), in the gas", "The ions of Ti(NH2)X2, in the gas", "The ions of TiF2X, in the gas", "The ions of TiFₙ(NH2), in the gas", "The ions of TiF₃₋ₙ(NH2)ₙ, in the gas"], "method": {"structure": "The lowest form found of the neutral, a doublet, from starts that the learned potential OrbMol-v2 proposed. It was relaxed in ωB97X-D3(BJ), in PySCF.", "cross_section": "The binary-encounter-Bethe (BEB) model of Kim and Rudd (Phys. Rev. A 50, 3954), a formula with no fitted constant, on the binding and kinetic energies of Hartree–Fock orbitals from PySCF 2.15.1. Those are in def2-TZVP. The level with the largest share (94%) of the orbital that ωB97X-D3(BJ)'s ion lacks is moved to ωB97M-V's vertical ionisation energy, as is any that lies above that, and the others keep Hartree–Fock's energies, which are often too deep. The rates depend strongly on those levels, so they're rougher than the peak. It's the total over all the ions that a collision gives, but leaves out excitation followed by autoionisation. Orbitals of like energies are listed together. Atoms beyond Ne have that basis uncontracted, and SBKJC core potentials, after Huo and Kim (Chem. Phys. Lett. 319, 576). Ionisation from those cores is left out.", "on_G₀W₀'s_levels": "The same sum, on ωB97X-D3(BJ)'s orbitals in that basis, with their binding energies from PySCF's G₀W₀ (density-fitted, by analytic continuation), and with no level moved. Each estimates a band of the photoelectron spectrum, without spin–orbit coupling, though beyond about 20 eV a real band often breaks up into satellites. Levels that DFT puts deeper than 40 eV only keep DFT's energies, and are marked so. A level's make-up is Löwdin's, in the free atoms' orbitals. Each spin has levels of its own, which only roughly stand for the ion's multiplets.", "dipole_and_polarisability": "ωB97M-V without its VV10 term, in PySCF, with all electrons in x2c-TZVPPall and diffuse functions. The polarisability is the electronic part alone, from the dipole in small static fields."}, "checks_against_measurements": ["On 1 measured peak cross section of a transition metal's compound, BEB on Hartree–Fock's levels is off by 0.30 Å² (2.0%), but that is too few to judge. BEB on G₀W₀'s levels is off by 9.7%.", "The rates, and the cross sections away from the peak, aren't checked.", "On 23 measured first photoelectron bands of transition metals' compounds (mostly closed shells), G₀W₀ is off by a mean of 0.25 eV (2.6%) and at most 0.7 eV, which passes the limit of 5% that was set beforehand. Their deeper levels aren't checked.", "On 16 measured polarisabilities (of hydrides, halides, three metallocenes and OsO4), ωB97M-V is off by a mean of 0.31 Å³ (3.6%), which passes the limit of 6% that was set beforehand, as do its trends. It had no case like this one, so this counts as unchecked."], "doubts": ["Some of these results are doubtful; see the notes after them."], "vertical_ionisation_energy_eV": {"ωB97M-V": 8.49, "PBE0-D3(BJ)": 8.41, "r²SCAN-D4": 8.09, "B2GP-PLYP-D3(BJ)": 8.23, "CCSD(T)": 8.28}, "Hartree–Fock_orbitals_[binding_eV,kinetic_eV,electrons]": [[11.2, 38.8, 1], [11.4, 39.8, 1], [11.9, 90.7, 1, "moved to the ionisation energy"], [15.0, 48.6, 1], [15.1, 56.8, 1], [16.6, 81.2, 4], [17.0, 78.8, 4], [17.3, 73.3, 2], [17.9, 48.4, 2], [18.0, 83.7, 2], [30.2, 50.9, 2], [41.2, 107.2, 4], [49.5, 66.5, 1], [51.3, 65.0, 2], [52.8, 65.6, 3], [80.9, 37.2, 1], [82.7, 37.3, 1], [422.8, 601.9, 2], [714.3, 1013.4, 4]], "BEB_cross_section_Å²": {"10 eV": 0.0692, "12 eV": 0.222, "15 eV": 0.611, "20 eV": 1.74, "30 eV": 3.98, "50 eV": 6.19, "70 eV": 7.08, "100 eV": 7.4, "200 eV": 6.58, "500 eV": 4.25, "1000 eV": 2.68}, "its_peak": {"eV": 102, "Å²": 7.41}, "BEB_rate_coefficient_for_Maxwellian_electrons_m³_per_s": {"kT = 2 eV": {"value": 1.3e-16, "with_the_methods'_highest_and_lowest_ionisation_energies": [1.3e-16, 1.5e-16]}, "kT = 3 eV": {"value": 9.8e-16, "with_the_methods'_highest_and_lowest_ionisation_energies": [9.8e-16, 1.1e-15]}, "kT = 5 eV": {"value": 6.7e-15, "with_the_methods'_highest_and_lowest_ionisation_energies": [6.7e-15, 7e-15]}, "kT = 10 eV": {"value": 4e-14, "with_the_methods'_highest_and_lowest_ionisation_energies": [4e-14, 4e-14]}}, "on_G₀W₀'s_levels": {"G₀W₀_levels_[binding_eV,kinetic_eV,electrons,make-up]": [[8.5, 88.1, 1, "74% Ti 3d"], [10.6, 42.8, 2, "85% N 2p"], [13.7, 58.7, 2, "57% N 2p, 24% F 2p"], [14.6, 83.5, 4, "97% F 2p"], [14.9, 77.4, 4, "80% F 2p"], [15.2, 86.0, 2, "84% F 2p"], [15.6, 84.9, 2, "86% F 2p"], [16.9, 37.6, 2, "62% N 2p, 30% H 1s"], [26.5, 51.7, 2, "62% N 2s, 30% H 1s"], [35.4, 109.0, 4, "90% F 2s"], [43.7, 65.7, 1, "100% Ti 3p", "DFT's"], [45.0, 64.7, 4, "96% Ti 3p", "DFT's"], [45.6, 64.6, 1, "94% Ti 3p", "DFT's"], [70.0, 36.8, 2, "98% Ti 3s", "DFT's"], [391.9, 601.4, 2, "100% N 1s", "DFT's"], [673.0, 1012.9, 4, "100% F 1s", "DFT's"]], "BEB_cross_section_Å²": {"10 eV": 0.0716, "12 eV": 0.303, "15 eV": 0.801, "20 eV": 2.48, "30 eV": 5.02, "50 eV": 7.47, "70 eV": 8.4, "100 eV": 8.69, "200 eV": 7.6, "500 eV": 4.85, "1000 eV": 3.05}, "its_peak": {"eV": 97, "Å²": 8.69}, "BEB_rate_coefficient_for_Maxwellian_electrons_m³_per_s": {"kT = 2 eV": 1.7e-16, "kT = 3 eV": 1.3e-15, "kT = 5 eV": 9e-15, "kT = 10 eV": 5e-14}, "agreement": "Its first level, at 8.48 eV, is within 1% of ωB97M-V's vertical ionisation energy. Its peak is 17% above that on Hartree–Fock's levels, and its rate at kT = 3 eV is 36% above theirs."}, "in_ωB97M-V": {"dipole_moment_D": 2.35, "mean_polarisability_Å³": 6.51}, "atoms_in_ωB97X-D3(BJ)_Å": "Ti 0.000 0.000 0.000; F -0.029 -1.761 -0.316; F 0.023 1.267 -1.262; N 0.004 0.570 1.802; H 0.024 1.533 2.111; H -0.014 -0.036 2.612", "notes_on_the_results": {"doubts": ["CCSD(T) is unsure, since its triples move it by 0.61 eV for the vertical ionisation energy."]}, "run_times": ["ωB97X-D3(BJ) relaxations of a neutral species, with its vibrations, and its single points in four functionals and with spin–orbit coupling, and its ions at that structure, its Hartree–Fock orbitals and its dipole in small fields, in PySCF (6 atoms): 537 s on 4 vCPUs (AMD EPYC).", "ωB97X-D3(BJ) single points of a neutral and its cation, with the neutral's Hartree–Fock orbitals and G0W0 levels, in PySCF (6 atoms): 71 s on 4 vCPUs (Intel Xeon)."]}